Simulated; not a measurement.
{"formula": "CrNi3Rh4", "space_group": "Pmma", "property": "magnetic ground state among collinear orders", "method": {"name": "r²SCAN", "program": "dft", "known_error": "On metals of V to Ni other than oxides and halides in our tests, it told rightly whether a magnet has a net moment or is an antiferromagnet in 82 of 96, made strong magnets' net moments 14% too large on average, and gave moments to 13 of 22 that have no magnetic order. Its competing phases and elements may have used any of our builds. Put on one zero, their energies agreed within 0.13 meV per atom in nine of ten, but about one magnetic run in fifty ended in another state."}, "notes": ["The moments are spins alone, and a site's is that within a sphere whose radius is about 0.4 of its atom's shortest bond.", "A label such as Ni1 counts that element's sites, in the structure's order.", "Moments that are too large can reverse the polarisation's sign, as they do in iron.", "r²SCAN puts the magnetic metals Cr, Fe and Co too low in energy beside many of their compounds, so one that has been made can seem unstable, most of all where that element is among its competing phases.", "In our tests r²SCAN made most magnetic metals' net moments too large, a few by over half. A weak moment can be several times too large, and even a large one may not be real."], "caution": "Some of these results are doubtful; see the notes after them.", "values": {"magnetic_order": "ferrimagnetic", "kind_of_order_is_decided_in_this_method": true, "net_moment_μB_per_formula_unit": 2.11, "magnetisation_T": 0.24, "site_moments_μB": {"Cr": -2.66, "Ni1": 0.88, "Ni2": 0.86, "Ni3": 0.88, "Rh1": 0.72, "Rh2": 0.59}, "spin_polarisation_at_fermi_level_percent": -60, "list_of_orders": [{"order": "parallel spins on Cr with Ni1, Ni2, Ni3, Rh1 and Rh2 opposed", "energy_meV_per_magnetic_atom": 0}, {"order": "spins opposed in all of the Cr–Ni2 pairs at 2.63 Å, half at 3.59 Å and none of the Cr–Cr pairs at 4.24 Å", "energy_meV_per_magnetic_atom": 34}, {"order": "spins opposed in half of the Cr–Ni2 pairs at 2.63 Å, half at 3.59 Å and all of the Cr–Cr pairs at 4.24 Å", "energy_meV_per_magnetic_atom": 37}]}, "structure": {"cell": {"a": 8.47, "b": 5.343, "c": 4.459}, "sites": [["Cr", "2a", 0, 0, 0], ["Ni", "2b", 0, 0.5, 0], ["Ni", "2e", 0.25, 0, 0.3512], ["Ni", "2f", 0.25, 0.5, 0.3433], ["Rh", "4h", 0, 0.2507, 0.5], ["Rh", "4k", 0.25, 0.2545, 0.8587]], "relaxed_in": "r²SCAN", "starting_structure": "a calculated one from the Alexandria database"}, "ground_state": {"method": "r²SCAN", "program": "dft", "energy_above_hull_meV_per_atom": 62}, "notes_on_the_results": {"notes": ["By their coarse meshes of k-points, the list's energies can be several meV off.", "The polarisation is averaged over about 0.1 eV, and is negative since it favours the minority spin.", "Spins are parallel out to 2.61 Å, and opposed in all of the Cr–Ni2 pairs at 2.63 Å and in all of the Cr–Ni1 pairs at 2.67 Å.", "This is the lowest state found from 15 collinear starts. The list's distances and energies, per Cr or Ni atom, are from rougher runs with fewer k-points, on the structure relaxed from parallel spins. With the two compared states relaxed and with the full k-points, the best other state whose large spins aren't parallel (spins opposed in half of the Cr–Ni2 pairs at 2.63 Å, half at 3.59 Å and all of Cr–Cr at 4.24 Å) lies 34 meV per Cr or Ni atom higher. The list leaves out further states, from +39 up.", "The ground state leaves out spin–orbit coupling, which is strong on Rh, and can change or remove the moments, and with them the order and any gap."]}}